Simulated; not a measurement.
{"material": "amorphous Ge₄₂Se₅₈", "family": "infrared chalcogenide glasses", "design": {"base": "Se", "second": "Ge", "second_percent": 42, "third": null, "third_percent": 0, "fourth": null, "fourth_percent": 0}, "nominal_atomic_percent": {"Ge": 42.0, "Se": 58.0}, "method": "One cell of this glass, which learned potentials quenched from the melt and DFT then relaxed. One cell's values scatter about the glass's. The melts were cooled under a load, which was chosen to bring six trial glasses near their measured densities. So fast a quench leaves more disorder than a real glass has, and the composition may really crystallise or unmix. VASP then calculated the cells in r²SCAN+rVV10 at one k-point, without spin. A cell counts as relaxed if no force is over 0.15 eV/Å. A learned potential proposes how the ions follow a strain or a field, and directions in which it slides are pinned. That can leave one cell's modulus a fifth too high. The moduli are Voigt's averages, an upper bound. Neighbours are counted within 0.4 Å of the sum of their covalent radii but not across four-membered rings, and their means are over the atoms. The mean bond length averages each kind of bond's median. The formation energy is from the elements' crystals and molecules, whose runs had their own cutoff and k-meshes, with no correction. The electrons' responses are plain r²SCAN's. The spectrum is of independent electrons on a finer mesh, with the empty bands raised by HSE06's shift. Tauc's line is fitted where α is 100,000 to 400,000 per cm. The index is at 1550 nm, from that spectrum alone. The index leaves out the defects' absorption, below the Tauc gap or under 0.25 eV in r²SCAN. A nearly gapless cell's index can be a fifth from the others'.", "check_against_measurements": {"summary": "Against measurements on chalcogenide films and glasses, this method's mean error, and its root-mean-square error in a change, were: density 3% low and 4% (32 cases, and 1 with no value); Young's modulus 14% low and 20% (32 cases); index 7% high and 11% (18 cases); dielectric constant κ 4% high and 24% (8 cases, and 2 with no value); Tauc gap 22% low and 29% (27 cases). Over amorphous materials of all sorts, they were 1% high and 2% for 50 bond lengths, and 1% high and 13% for 53 coordination numbers. Between like materials the Tauc gap did no better than predicting no change. There were too few cases to judge dielectric constant κ. No formation energy or thermal conductivity was compared.", "properties": {"density": {"bar": "met", "least_change_taken_as_resolved": "10%"}, "Young's modulus": {"bar": "missed, with an error in a change of 20%, against a bar of 13% and 44% for predicting no change", "least_change_taken_as_resolved": "22%"}, "refractive index": {"bar": "missed, with an error in a change of 11%, against a bar of 3.5% and 22% for predicting no change", "least_change_taken_as_resolved": "13%"}, "mean bond length": {"bar": "missed, with an error in a change of 2.7% among films, against a bar of 2% and 22% for predicting no change", "least_change_taken_as_resolved": "4%"}, "mean coordination number": {"bar": "missed, with an error in a change of 13% (15% among films), against a bar of 10% and 69% for predicting no change", "least_change_taken_as_resolved": "17%"}}, "failed": {"Tauc gap, between like materials": "an error in a change of 29%, against a bar of 9% and 24% for predicting no change"}}, "atoms_in_the_cell": {"Ge": 42, "Se": 58}, "density_g_per_cm3": 4.504, "youngs_modulus_gpa": 20.897, "mean_coordination": 2.84, "mean_bond_length_angstrom": 2.425, "formation_energy_ev_per_atom": -0.171, "static_dielectric_constant": 12.914, "refractive_index": 2.82, "tauc_gap_ev": 1.363, "bulk_modulus_gpa": 15.997, "shear_modulus_gpa": 8.148, "electronic_dielectric_constant": 7.564, "hse06_gap_between_levels_at_gamma_ev": 1.626, "failures": [], "structure_from_the_learned_potential": {"cubic_cell_side_angstrom": 14.041, "positions_angstrom": {"Ge": [[2.583, 0.719, 4.462], [7.211, 2.883, 7.591], [10.221, 13.493, 13.375], [13.449, 6.329, 12.078], [10.377, 1.412, 9.381], [2.802, 3.46, 12.286], [2.357, 8.348, 11.374], [13.659, 2.21, 11.403], [8.603, 11.681, 10.597], [9.727, 12.95, 3.867], [0.587, 13.169, 0.713], [13.769, 4.436, 0.96], [3.799, 11.979, 5.483], [4.711, 8.697, 8.619], [4.207, 6.024, 3.015], [13.829, 7.327, 6.035], [5.905, 5.334, 9.561], [9.905, 9.444, 0.162], [1.631, 4.265, 4.852], [6.574, 9.364, 13.763], [13.263, 10.506, 13.428], [11.033, 12.92, 1.681], [8.103, 4.657, 4.786], [3.081, 0.157, 8.009], [6.292, 4.214, 1.009], [2.916, 0.182, 0.767], [11.238, 5.305, 3.324], [11.063, 12.294, 7.091], [11.175, 4.633, 9.777], [0.466, 11.114, 7.143], [2.861, 13.96, 11.452], [7.292, 11.424, 5.034], [0.853, 5.68, 2.883], [3.145, 10.746, 13.977], [7.251, 6.236, 6.497], [7.235, 8.062, 10.908], [7.623, 5.603, 2.587], [7.887, 1.83, 0.131], [6.203, 1.453, 10.441], [13.29, 8.515, 9.287], [11.405, 1.706, 13.17], [7.272, 9.464, 8.119]], "Se": [[13.122, 14.037, 2.324], [7.354, 13.359, 3.685], [7.18, 3.771, 12.91], [4.134, 5.134, 0.798], [0.846, 5.355, 6.821], [9.701, 6.491, 1.884], [1.109, 10.782, 1.244], [1.36, 7.117, 13.176], [13.345, 12.86, 6.185], [7.788, 13.738, 13.212], [1.028, 2.054, 5.643], [8.411, 8.237, 6.35], [12.045, 5.542, 13.789], [12.985, 7.056, 3.664], [4.344, 8.797, 0.45], [7.237, 2.529, 5.258], [9.991, 2.778, 11.315], [2.866, 11.579, 7.703], [4.774, 13.53, 9.798], [4.533, 12.473, 0.774], [4.02, 4.325, 4.695], [13.681, 4.597, 10.423], [5.041, 2.981, 8.621], [1.155, 9.252, 5.748], [2.376, 7.513, 3.089], [1.972, 2.011, 10.316], [6.425, 10.376, 11.585], [9.258, 9.532, 9.544], [6.374, 2.034, 1.943], [2.355, 10.722, 11.692], [10.477, 0.247, 5.66], [1.442, 7.619, 9.302], [9.965, 2.291, 1.071], [13.5, 10.851, 9.293], [8.042, 0.905, 8.592], [8.277, 4.899, 8.368], [12.001, 7.979, 11.195], [6.161, 7.329, 3.35], [11.645, 2.864, 8.073], [9.465, 10.618, 4.491], [0.793, 2.651, 13.664], [10.394, 4.716, 5.426], [7.185, 11.787, 7.377], [4.499, 7.413, 10.872], [3.054, 1.85, 2.466], [11.755, 10.611, 1.572], [13.516, 12.939, 12.726], [10.357, 11.27, 12.373], [1.979, 12.507, 4.055], [4.618, 0.221, 5.83], [12.529, 3.372, 2.713], [7.584, 7.302, 13.257], [11.987, 7.675, 7.464], [4.13, 1.446, 13.075], [5.014, 6.438, 7.453], [5.182, 10.301, 4.551], [7.925, 10.452, 1.28], [11.199, 13.316, 9.545]]}}, "structure_relaxed_by_dft": {"cubic_cell_side_angstrom": 14.117, "positions_angstrom": {"Ge": [[2.62, 0.747, 4.342], [7.322, 2.979, 7.734], [10.416, 13.516, 13.418], [13.341, 6.122, 12.341], [10.429, 1.388, 9.309], [2.57, 3.869, 11.422], [2.319, 8.038, 11.67], [13.913, 2.111, 10.726], [8.86, 12.116, 10.533], [9.87, 12.99, 3.747], [0.669, 13.028, 0.933], [13.813, 4.024, 1.19], [3.804, 12.151, 5.586], [5.013, 8.716, 9.434], [4.099, 5.992, 3.023], [13.746, 7.212, 6.207], [5.874, 5.311, 9.787], [9.988, 9.434, 0.041], [1.432, 4.291, 4.759], [6.591, 9.469, 13.778], [13.488, 10.393, 13.529], [11.201, 12.887, 1.625], [7.998, 4.856, 4.971], [2.883, 0.06, 8.503], [6.461, 4.29, 1.041], [2.814, 0.089, 0.548], [11.176, 5.551, 3.618], [11.089, 12.147, 7.0], [11.21, 4.589, 9.788], [0.593, 10.9, 7.304], [2.631, 0.66, 12.197], [7.347, 11.688, 4.907], [0.57, 5.772, 2.863], [3.165, 10.629, 0.022], [7.211, 6.416, 6.714], [7.181, 8.847, 10.773], [7.588, 5.731, 2.735], [8.209, 1.906, 0.111], [6.037, 1.487, 10.649], [13.413, 8.389, 9.539], [11.73, 1.58, 13.038], [7.131, 9.79, 7.828]], "Se": [[13.218, 13.952, 2.441], [7.546, 13.595, 3.549], [7.65, 4.0, 13.124], [4.243, 5.068, 0.829], [0.516, 5.127, 6.819], [9.675, 6.656, 2.085], [1.149, 10.587, 1.369], [1.155, 6.95, 13.453], [13.442, 12.541, 6.239], [7.98, 13.877, 13.277], [0.9, 2.012, 5.372], [8.412, 8.366, 6.263], [12.016, 5.212, 14.02], [12.915, 7.294, 3.879], [4.485, 8.765, 0.595], [7.226, 2.691, 5.382], [10.111, 2.668, 11.319], [3.008, 11.303, 7.703], [4.847, 13.622, 9.788], [4.489, 12.471, 0.65], [3.847, 4.391, 4.77], [13.667, 4.682, 10.427], [5.134, 3.061, 8.71], [1.276, 8.902, 6.139], [2.288, 7.494, 2.995], [1.961, 2.431, 9.4], [6.273, 10.855, 11.863], [9.086, 9.749, 9.493], [6.622, 2.084, 1.873], [2.3, 10.432, 11.889], [10.794, 0.078, 5.556], [1.481, 7.464, 9.534], [10.37, 2.123, 0.981], [13.633, 10.73, 9.448], [8.283, 0.944, 8.408], [8.342, 5.037, 8.504], [12.026, 7.894, 11.41], [6.0, 7.354, 3.49], [11.817, 2.809, 8.086], [9.444, 10.671, 4.367], [0.991, 2.487, 12.901], [10.263, 5.081, 5.72], [7.37, 12.141, 7.211], [4.428, 7.026, 11.462], [3.118, 1.757, 2.271], [11.807, 10.535, 1.524], [13.712, 12.826, 12.955], [10.436, 11.312, 12.346], [2.021, 12.578, 4.085], [4.483, 0.32, 5.903], [12.376, 3.599, 3.188], [7.772, 7.625, 12.783], [12.009, 7.615, 7.75], [4.413, 2.402, 12.403], [5.049, 6.703, 7.796], [5.252, 10.573, 4.526], [8.021, 10.303, 1.303], [11.164, 13.275, 9.524]]}}, "run_times": ["melt and quench on a learned NEP in LAMMPS, and an anneal on PET-MAD-S 1.6, 6 runs (100 atoms): 879 to 1,271 s each on 4 vCPUs (AMD EPYC).", "r²SCAN+rVV10 relaxation in VASP, 6 runs (100 atoms): 599 to 1,491 s each on 16 vCPUs (AMD EPYC, Intel Xeon).", "r²SCAN response to a field in VASP, 4 runs (100 atoms): 952 to 1,137 s each on 16 vCPUs (Intel Xeon).", "r²SCAN+rVV10 force constants in VASP, 4 runs (100 atoms): 426 to 960 s each on 16 vCPUs (AMD EPYC, Intel Xeon).", "r²SCAN+rVV10 elastic constants in VASP, 6 runs (100 atoms): 595 to 1,159 s each on 16 vCPUs (AMD EPYC, Intel Xeon).", "HSE06 levels in VASP, 4 runs (100 atoms): 144 to 221 s each on 16 vCPUs (AMD EPYC, Intel Xeon).", "r²SCAN optical spectrum in VASP, 4 runs (100 atoms): 330 to 411 s each on 16 vCPUs (Intel Xeon)."]}